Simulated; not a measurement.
{"formula": "MnO2", "space_group": "P6_3mc", "property": "band gap", "method": {"name": "HSE06, without phonons or spin–orbit coupling", "program": "dft", "known_error": "In our tests on 44 magnetic insulators of 3d metals, HSE06 missed the measured gap, mostly an edge of absorption, by 0.7 eV on average, and was usually too wide."}, "notes": ["The least direct gap is taken within one spin.", "HSE06's band edges were sought on its k-mesh, at points where the ground state's bands lie at or near their edges, and where its own levels pointed to a narrower gap. So a place that symmetry doesn't fix is usually taken from those bands, and is only rough.", "Excitations within a partly filled d shell can absorb light far below this gap.", "Coordinates of k are in the reciprocal axes of the conventional cell.", "The remaining notes are on the crystal's structure and ground state.", "r²SCAN+U+rVV10 can choose the wrong magnetic order, or give one to a crystal that really has none."], "caution": "The crystal's structure or ground state is in some doubt; see the notes after the results.", "values": {"band_gap_eV": 3.31, "gap_type": "indirect", "valence_top_at": "near k = (0.14, 0, 0)", "conduction_bottom_at": "near k = (0.3, 0, 0)", "least_direct_gap_eV": 3.46, "least_direct_gap_at": "near k = (0.26, 0, 0)", "sizes_of_the_largest_moments_within_atomic_spheres_μB": {"Mn": 2.7}}, "measured": ["Measured on MnO2 (P42/mnm): band gap 0.26 eV (powder).", "Measured on MnO2 (β, P42/mnm): band gap 0.26 eV.", "Measured on MnO2 (β): band gap 0.26 eV (thermal gap from intrinsic conduction, intrinsic conductivity vs temperature).", "Measured on MnO2 (rutile, P42/mnm): ordered moment 2.34 μB (for Mn, neutron scattering).", "Measured on MnO2 (P42/mnm): ordered moment 2.34 μB (for Mn)."], "structure": {"cell": {"a": 2.864, "c": 8.817}, "sites": [["Mn", "2b", "1/3", "2/3", 0], ["O", "2a", 0, 0, 0.1072], ["O", "2b", "1/3", "2/3", 0.3927]], "relaxed_in": "r²SCAN+U+rVV10 (U = 1.7 eV on Mn)", "starting_structure": "a calculated one from the Open Quantum Materials Database"}, "ground_state": {"method": "r²SCAN+U+rVV10", "program": "dft", "energy_above_hull_meV_per_atom": 72, "band_gap_eV": 2.12, "magnetic_order": "ferromagnetic"}, "notes_on_the_results": {"notes": ["Both edges belong to the majority spin.", "The remaining notes are on the crystal's structure and ground state.", "The crystal's relaxation began in space group Cmc2_1 with 6 atoms in the primitive cell, and ended within 0.03 Å of the higher symmetry of space group P6_3mc.", "The crystal lies 72 meV per atom above another structure of this formula, a measured one (COD 1514234) in space group P4_2/mnm."]}, "run_times": {"this_property": ["HSE06 single point with band energies (6 atoms, 147 k-points, bands at 7 k-points, spin-polarised): 14 s on 16 vCPUs (AMD EPYC)."]}}